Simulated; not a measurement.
{"material": "monolayer h-BN on In(001)", "family": "monolayer boron nitride on conductors", "design": {"channel": "h-BN", "contact": "In", "face": "(001)"}, "system": "monolayer h-BN on In(001)", "channel": "h-BN", "contact": "In", "contact_structure": "body-centred tetragonal", "contact_face": "(001)", "method": "One unstrained sheet on a slab of the contact, relaxed in r²SCAN+rVV10 by our DFT code, with 0.1 eV of Gaussian smearing, from a structure that the learned potential PET-MAD had chosen and relaxed. The free sheet's HSE06 band edges, with spin–orbit shifts from r²SCAN in VASP, are placed by the electrostatic potential at the sheet's innermost atoms. The values are the cells' weighted mean.", "check_against_measurements": {"summary": "Against published spectra on nine clean conductors (graphite, and faces of Cu, Ni, Pt, Ir, Rh and Ru, such as those of Fernandez et al.), the hole barriers were all too low, by 0.49 eV on average. The change from one contact to another was 0.40 eV off (root mean square), against 0.93 for predicting no change, or 0.39 against 0.52 without Ni. Rh counts at the upper of its two bands, and Ru at an upper band that was read by eye from a figure of Brugger et al. (2008). With the value that they state, the change is 1.14 eV off, against 1.44. A tenth measured contact gave no result. The other properties, the metallic compounds and the layered conductors but graphite weren't compared. These figures are from single relaxations, with no second start close to the contact.", "properties": {"hole barrier": {"bar": "missed, with an error in a change of 1.14 eV if Ru counts at its source's own value, against a bar of 0.40 and 1.44 for predicting no change, though the least resolved change rests on the 0.40 eV that its upper band gives", "least_change_taken_as_resolved": "0.4 eV"}}}, "known_limit": "A grown sheet's large moiré, with its tightly and loosely bound regions, isn't represented. Free h-BN's calculated conduction edge lies at Γ and near the vacuum level, so it is probably a diffuse state outside the sheet, which a contact would move. It was shifted rigidly all the same. The barrier to the sheet's own band at K is about 0.5 eV higher. The relaxation finds one minimum, from a learned potential's choice, though the sheet may have both a close one and a distant one.", "limits": "This is an ideal, clean and static contact to an undoped sheet, unlike a metal that is evaporated straight onto one. The free sheet's edges are moved rigidly, which leaves out the contact's screening of the gap and the mixing of their states. Barriers read from transistors can be far lower. Only pure Fe, Co and Ni have spin, and no charge density wave is looked for. The sheet can shift one thin slab's work function by up to about 0.3 eV.", "definitions": "The electron barrier is the sheet's conduction edge less the Fermi level, and the hole barrier the Fermi level less its valence edge. The spacing is between the two facing planes of atoms. The work of separation parts the two without letting either relax.", "free_sheet": {"structure": "honeycomb", "lattice_A": [2.499, 2.499], "ionisation_energy_eV": 6.576, "electron_affinity_eV": 0.955}, "values": {"electron_barrier_eV": 2.541, "hole_barrier_eV": 3.08, "work_function_of_slab_underside_eV": 3.955, "vacuum_level_change_on_adding_sheet_eV": -0.39, "rigid_work_of_separation_J_per_m2": 0.277, "spacing_between_outer_planes_A": 3.62}, "cells": [{"contact_thickness": "4 planes", "contact_strains": [0.0114, -0.0267], "area_A2": 81.15, "weight": 0.5, "values": {"electron_barrier_eV": 2.54, "hole_barrier_eV": 3.081, "work_function_of_slab_underside_eV": 3.962, "vacuum_level_change_on_adding_sheet_eV": -0.396, "rigid_work_of_separation_J_per_m2": 0.276, "spacing_between_outer_planes_A": 3.618}, "largest_force_eV_per_A": 0.027, "structure_from_learned_potential": {"cell_A": [[-2.499, 8.658, 0.0], [-8.748, -2.165, 0.0], [0.0, 0.0, 25.079]], "symbols": ["B", "N", "B", "N", "B", "N", "B", "N", "B", "N", "B", "N", "B", "N", "B", "N", "B", "N", "B", "N", "B", "N", "B", "N", "B", "N", "B", "N", "B", "N", "In", "In", "In", "In", "In", "In", "In", "In", "In", "In", "In", "In", "In", "In", "In", "In", "In", "In", "In", "In", "In", "In", "In", "In", "In", "In", "In", "In", "In", "In", "In", "In"], "positions_A": [[-7.751, 0.293, 18.078], [-7.75, 1.736, 18.075], [-8.999, 2.458, 18.079], [-8.999, 3.901, 18.074], [-10.249, 4.623, 18.078], [-10.249, 6.066, 18.076], [-5.251, 0.294, 18.077], [-5.251, 1.737, 18.072], [-6.501, 2.457, 18.078], [-6.5, 3.901, 18.075], [-7.749, 4.622, 18.078], [-7.749, 6.066, 18.074], [-8.999, 6.787, 18.077], [-9.0, 8.231, 18.074], [-2.751, 0.293, 18.078], [-2.751, 1.737, 18.076], [-4.002, 2.459, 18.075], [-4.001, 3.902, 18.071], [-5.25, 4.624, 18.077], [-5.25, 6.067, 18.076], [-6.5, 6.787, 18.079], [-6.5, 8.23, 18.076], [-0.252, 0.294, 18.079], [-0.252, 1.737, 18.071], [-1.501, 2.458, 18.076], [-1.501, 3.902, 18.076], [-2.752, 4.624, 18.076], [-2.751, 6.067, 18.074], [-4.0, 6.789, 18.078], [-4.001, 8.231, 18.075], [-4.06, 5.933, 14.508], [-1.253, 4.31, 14.531], [-8.449, 4.865, 14.51], [-5.623, 3.245, 14.51], [-2.803, 1.613, 14.526], [0.012, -0.016, 14.514], [-7.17, 0.544, 14.514], [-4.372, -1.08, 14.52], [-1.875, 6.494, 12.003], [-7.811, 2.706, 12.003], [-6.249, 5.411, 12.003], [-3.437, 3.788, 12.003], [-0.625, 2.165, 12.003], [-6.561, -1.623, 12.003], [-4.999, 1.082, 12.003], [-2.187, -0.541, 12.003], [-8.436, 4.87, 9.52], [-5.624, 3.247, 9.52], [-4.062, 5.953, 9.52], [-1.25, 4.329, 9.52], [-7.186, 0.541, 9.52], [-4.374, -1.082, 9.52], [-2.812, 1.623, 9.52], [0.0, 0.0, 9.52], [-6.249, 5.411, 7.0], [-3.437, 3.788, 7.0], [-1.875, 6.494, 7.0], [-7.811, 2.706, 7.0], [-4.999, 1.082, 7.0], [-2.187, -0.541, 7.0], [-0.625, 2.165, 7.0], [-6.561, -1.623, 7.0]]}, "structure_after_dft": {"cell_A": [[-2.499, 8.658, 0.0], [-8.748, -2.165, 0.0], [0.0, 0.0, 25.079]], "symbols": ["B", "N", "B", "N", "B", "N", "B", "N", "B", "N", "B", "N", "B", "N", "B", "N", "B", "N", "B", "N", "B", "N", "B", "N", "B", "N", "B", "N", "B", "N", "In", "In", "In", "In", "In", "In", "In", "In", "In", "In", "In", "In", "In", "In", "In", "In", "In", "In", "In", "In", "In", "In", "In", "In", "In", "In", "In", "In", "In", "In", "In", "In"], "positions_A": [[-7.748, 0.295, 18.096], [-7.748, 1.738, 18.103], [-8.997, 2.46, 18.096], [-8.998, 3.903, 18.103], [-10.248, 4.624, 18.095], [-10.247, 6.067, 18.1], [-5.249, 0.295, 18.092], [-5.248, 1.738, 18.095], [-6.498, 2.46, 18.096], [-6.498, 3.903, 18.104], [-7.748, 4.624, 18.1], [-7.748, 6.067, 18.104], [-8.998, 6.789, 18.096], [-8.998, 8.232, 18.1], [-2.749, 0.294, 18.092], [-2.749, 1.738, 18.09], [-3.999, 2.46, 18.087], [-3.999, 3.903, 18.094], [-5.248, 4.624, 18.096], [-5.248, 6.067, 18.104], [-6.498, 6.788, 18.098], [-6.498, 8.232, 18.098], [-0.25, 0.295, 18.095], [-0.25, 1.738, 18.1], [-1.498, 2.46, 18.091], [-1.499, 3.903, 18.095], [-2.749, 4.624, 18.09], [-2.749, 6.067, 18.097], [-3.999, 6.789, 18.095], [-3.999, 8.232, 18.1], [-4.063, 5.95, 14.482], [-1.256, 4.32, 14.478], [-8.438, 4.864, 14.474], [-5.623, 3.242, 14.483], [-2.814, 1.622, 14.477], [-0.006, -0.001, 14.479], [-7.19, 0.537, 14.479], [-4.373, -1.082, 14.475], [-1.875, 6.494, 11.985], [-7.811, 2.706, 11.985], [-6.249, 5.411, 11.985], [-3.437, 3.788, 11.985], [-0.625, 2.165, 11.985], [-6.561, -1.623, 11.985], [-4.999, 1.082, 11.985], [-2.187, -0.541, 11.985], [-8.436, 4.87, 9.493], [-5.624, 3.247, 9.493], [-4.062, 5.953, 9.493], [-1.25, 4.329, 9.493], [-7.186, 0.541, 9.493], [-4.374, -1.082, 9.493], [-2.812, 1.623, 9.493], [0.0, 0.0, 9.493], [-6.249, 5.411, 7.005], [-3.437, 3.788, 7.005], [-1.875, 6.494, 7.005], [-7.811, 2.706, 7.005], [-4.999, 1.082, 7.005], [-2.187, -0.541, 7.005], [-0.625, 2.165, 7.005], [-6.561, -1.623, 7.005]]}}, {"contact_thickness": "5 planes", "contact_strains": [0.0114, -0.0267], "area_A2": 81.15, "weight": 0.5, "values": {"electron_barrier_eV": 2.543, "hole_barrier_eV": 3.078, "work_function_of_slab_underside_eV": 3.948, "vacuum_level_change_on_adding_sheet_eV": -0.384, "rigid_work_of_separation_J_per_m2": 0.279, "spacing_between_outer_planes_A": 3.622}, "largest_force_eV_per_A": 0.012, "structure_from_learned_potential": {"cell_A": [[-2.499, 8.658, 0.0], [-8.748, -2.165, 0.0], [0.0, 0.0, 27.609]], "symbols": ["B", "N", "B", "N", "B", "N", "B", "N", "B", "N", "B", "N", "B", "N", "B", "N", "B", "N", "B", "N", "B", "N", "B", "N", "B", "N", "B", "N", "B", "N", "In", "In", "In", "In", "In", "In", "In", "In", "In", "In", "In", "In", "In", "In", "In", "In", "In", "In", "In", "In", "In", "In", "In", "In", "In", "In", "In", "In", "In", "In", "In", "In", "In", "In", "In", "In", "In", "In", "In", "In"], "positions_A": [[-7.747, 0.294, 20.607], [-7.746, 1.737, 20.605], [-8.994, 2.46, 20.61], [-8.995, 3.902, 20.604], [-10.245, 4.624, 20.607], [-10.245, 6.067, 20.606], [-5.247, 0.295, 20.606], [-5.246, 1.738, 20.599], [-6.496, 2.458, 20.606], [-6.496, 3.902, 20.603], [-7.745, 4.624, 20.608], [-7.745, 6.067, 20.603], [-8.995, 6.788, 20.606], [-8.996, 8.232, 20.602], [-2.747, 0.294, 20.608], [-2.747, 1.738, 20.605], [-3.998, 2.46, 20.602], [-3.997, 3.903, 20.597], [-5.246, 4.624, 20.604], [-5.246, 6.068, 20.604], [-6.496, 6.788, 20.609], [-6.496, 8.232, 20.606], [-0.248, 0.295, 20.609], [-0.248, 1.738, 20.601], [-1.496, 2.46, 20.606], [-1.497, 3.903, 20.606], [-2.748, 4.625, 20.605], [-2.747, 6.068, 20.604], [-3.996, 6.79, 20.608], [-3.997, 8.232, 20.605], [-4.062, 5.936, 17.02], [-1.255, 4.312, 17.044], [-8.451, 4.868, 17.021], [-5.626, 3.251, 17.025], [-2.806, 1.616, 17.033], [0.009, -0.011, 17.021], [-7.172, 0.549, 17.022], [-4.375, -1.078, 17.031], [-1.875, 6.494, 14.536], [-7.811, 2.706, 14.536], [-6.249, 5.411, 14.536], [-3.437, 3.788, 14.536], [-0.625, 2.165, 14.536], [-6.561, -1.623, 14.536], [-4.999, 1.082, 14.536], [-2.187, -0.541, 14.536], [-8.436, 4.87, 12.033], [-5.624, 3.247, 12.033], [-4.062, 5.953, 12.033], [-1.25, 4.329, 12.033], [-7.186, 0.541, 12.033], [-4.374, -1.082, 12.033], [-2.812, 1.623, 12.033], [0.0, 0.0, 12.033], [-6.249, 5.411, 9.514], [-3.437, 3.788, 9.514], [-1.875, 6.494, 9.514], [-7.811, 2.706, 9.514], [-4.999, 1.082, 9.514], [-2.187, -0.541, 9.514], [-0.625, 2.165, 9.514], [-6.561, -1.623, 9.514], [-4.062, 5.953, 7.0], [-1.25, 4.329, 7.0], [-8.436, 4.87, 7.0], [-5.624, 3.247, 7.0], [-2.812, 1.623, 7.0], [0.0, 0.0, 7.0], [-7.186, 0.541, 7.0], [-4.374, -1.082, 7.0]]}, "structure_after_dft": {"cell_A": [[-2.499, 8.658, 0.0], [-8.748, -2.165, 0.0], [0.0, 0.0, 27.609]], "symbols": ["B", "N", "B", "N", "B", "N", "B", "N", "B", "N", "B", "N", "B", "N", "B", "N", "B", "N", "B", "N", "B", "N", "B", "N", "B", "N", "B", "N", "B", "N", "In", "In", "In", "In", "In", "In", "In", "In", "In", "In", "In", "In", "In", "In", "In", "In", "In", "In", "In", "In", "In", "In", "In", "In", "In", "In", "In", "In", "In", "In", "In", "In", "In", "In", "In", "In", "In", "In", "In", "In"], "positions_A": [[-7.744, 0.297, 20.603], [-7.743, 1.74, 20.61], [-8.992, 2.462, 20.607], [-8.993, 3.904, 20.613], [-10.243, 4.626, 20.604], [-10.243, 6.069, 20.608], [-5.244, 0.297, 20.603], [-5.244, 1.74, 20.604], [-6.494, 2.461, 20.604], [-6.494, 3.904, 20.612], [-7.743, 4.626, 20.61], [-7.743, 6.069, 20.614], [-8.993, 6.79, 20.605], [-8.993, 8.234, 20.607], [-2.744, 0.296, 20.605], [-2.744, 1.74, 20.607], [-3.994, 2.462, 20.6], [-3.994, 3.904, 20.603], [-5.244, 4.626, 20.604], [-5.244, 6.069, 20.611], [-6.494, 6.79, 20.608], [-6.494, 8.234, 20.611], [-0.245, 0.297, 20.603], [-0.245, 1.74, 20.608], [-1.494, 2.461, 20.604], [-1.495, 3.904, 20.609], [-2.745, 4.626, 20.602], [-2.744, 6.069, 20.606], [-3.994, 6.791, 20.604], [-3.994, 8.234, 20.608], [-4.061, 5.952, 16.988], [-1.254, 4.321, 16.984], [-8.437, 4.866, 16.979], [-5.621, 3.245, 16.988], [-2.81, 1.621, 16.984], [-0.002, 0.0, 16.988], [-7.187, 0.541, 16.988], [-4.372, -1.08, 16.981], [-1.875, 6.494, 14.527], [-7.811, 2.706, 14.527], [-6.249, 5.411, 14.527], [-3.437, 3.788, 14.527], [-0.625, 2.165, 14.527], [-6.561, -1.623, 14.527], [-4.999, 1.082, 14.527], [-2.187, -0.541, 14.527], [-8.436, 4.87, 12.02], [-5.624, 3.247, 12.02], [-4.062, 5.953, 12.02], [-1.25, 4.329, 12.02], [-7.186, 0.541, 12.02], [-4.374, -1.082, 12.02], [-2.812, 1.623, 12.02], [0.0, 0.0, 12.02], [-6.249, 5.411, 9.516], [-3.437, 3.788, 9.516], [-1.875, 6.494, 9.516], [-7.811, 2.706, 9.516], [-4.999, 1.082, 9.516], [-2.187, -0.541, 9.516], [-0.625, 2.165, 9.516], [-6.561, -1.623, 9.516], [-4.062, 5.953, 7.059], [-1.25, 4.329, 7.059], [-8.436, 4.87, 7.059], [-5.624, 3.247, 7.059], [-2.812, 1.623, 7.059], [0.0, 0.0, 7.059], [-7.186, 0.541, 7.059], [-4.374, -1.082, 7.059]]}}], "run_times": ["starting structure from the learned potential PET-MAD, 2 runs (62 to 70 atoms): 26 to 32 s each on 16 vCPUs (AMD EPYC, Intel Xeon).", "r²SCAN+rVV10 relaxation in our DFT code, 2 runs (62 to 70 atoms): 97 to 149 s each on 16 vCPUs (AMD EPYC).", "r²SCAN+rVV10 single point in our DFT code (62 atoms): 97 s on 16 vCPUs (AMD EPYC).", "r²SCAN+rVV10 single points on the whole and its two parts in our DFT code, 2 runs (62 to 70 atoms): 97 to 191 s each on 16 vCPUs (AMD EPYC).", "r²SCAN+rVV10 single point in our DFT code (70 atoms): 80 s on 60 vCPUs (AMD EPYC)."]}